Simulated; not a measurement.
{"formula": "Sr8AuGa2", "space_group": "Cm", "property": "electric field gradients and quadrupole couplings", "method": {"name": "r²SCAN", "program": "dft", "known_error": "These runs use the DFT code's usual PAW data, as the ground state did."}, "notes": ["The gradients are for atoms at rest. Vzz is the tensor's principal value of largest size. A coupling is the size of eQVzz/h, for the isotope's tabulated quadrupole moment Q (Stone, IAEA, INDC(NDS)-0833, 2021). A site's number counts its element's sites in the structure's order.", "Spin–orbit coupling is left out, which can move the gradients at and beside Au. In our tests it moved some heavy elements' by next to nothing, and Bi's in Bi₂Se₃ by over half.", "The gradients are those of the magnetic state, whose order, uneven filling of the orbitals or slight distortion can give a site a gradient or an asymmetry that the structure's symmetry forbids. Where it makes a site's atoms differ, the largest is given. An NQR line leaves out the hyperfine field of that order, which would split it.", "The remaining notes are on the crystal's structure and ground state.", "r²SCAN can give a metal moments that are too large, or that the real one lacks, and can choose the wrong order."], "caution": "Some of these results are doubtful; see the notes after them.", "structure": {"cell": {"a": 9.851, "b": 14.139, "c": 7.039, "beta": 109.53}, "sites": [["Sr", "2a", 0, 0, 0], ["Sr", "2a", 0.2774, 0, 0.5873], ["Sr", "4b", 0.1317, 0.3048, 0.7703], ["Sr", "4b", 0.3466, 0.3678, 0.3863], ["Sr", "4b", 0.4281, 0.1368, 0.1617], ["Au", "2a", 0.6453, 0, 0.0144], ["Ga", "4b", 0.1465, 0.1849, 0.3041]], "relaxed_in": "r²SCAN", "starting_structure": "a calculated one from the Alexandria database"}, "values": {"sites": {"Sr1": {"Vzz_1e21_V_per_m2": 3.26, "asymmetry": 0.3, "isotope": "87Sr", "quadrupole_coupling_size_MHz": 24.1, "highest_NQR_line_MHz": 3.98}, "Sr2": {"Vzz_1e21_V_per_m2": 5.26, "asymmetry": 0.44, "isotope": "87Sr", "quadrupole_coupling_size_MHz": 38.8, "highest_NQR_line_MHz": 6.36}, "Sr3": {"Vzz_1e21_V_per_m2": -4.45, "asymmetry": 0.4, "isotope": "87Sr", "quadrupole_coupling_size_MHz": 32.8, "highest_NQR_line_MHz": 5.4}, "Sr4": {"Vzz_1e21_V_per_m2": -4.48, "asymmetry": 0.68, "isotope": "87Sr", "quadrupole_coupling_size_MHz": 33.0, "highest_NQR_line_MHz": 5.3}, "Sr5": {"Vzz_1e21_V_per_m2": 6.33, "asymmetry": 0.82, "isotope": "87Sr", "quadrupole_coupling_size_MHz": 46.7, "highest_NQR_line_MHz": 7.33}, "Au": {"Vzz_1e21_V_per_m2": 18.2, "asymmetry": 1.0, "isotope": "197Au", "quadrupole_coupling_size_MHz": 241, "highest_NQR_line_MHz": 139}, "Ga": {"Vzz_1e21_V_per_m2": 7.08, "asymmetry": 0.32, "isotope": "69Ga", "quadrupole_coupling_size_MHz": 29.3, "highest_NQR_line_MHz": 14.9}}}, "ground_state": {"method": "r²SCAN", "program": "dft", "energy_above_hull_meV_per_atom": null, "magnetic_order": "ferromagnetic"}, "notes_on_the_results": {"notes": ["By Löwdin's projections in the DFT code, Au's d orbitals hold 9.69 electrons, and dxy + dx²−y² − (dxz + dyz)/2 − dz² is +0.01, with z along the axis of Vzz. These counts move charge from anions to cations, so they compare only between sites with like neighbours, and to about 0.03 electron. A positive imbalance makes Vzz more positive, but uneven p orbitals, which aren't counted, often outweigh it.", "The gradient at Au is less sure than the known error says. Those of linear gold(I) were 11 to 38% too small, and those of square-planar gold(III) up to 1.9 mm/s off, most of all where the measured one is near zero.", "At Sr1, Sr2, Sr3, Sr4, Sr5 and Ga, a coarser mesh of k-points may change the gradient by up to a quarter, or by 0.04 × 10²¹ V/m² where it is small.", "Where the asymmetry is near 1, Vzz's sign and axis say little.", "The remaining notes are on the crystal's structure and ground state.", "We don't give the energy above the hull, which is in doubt."]}, "run_times": {"this_property": ["r²SCAN single point with electric field gradients (11 atoms, 480 k-points, spin-polarised): 6.5 min on 16 vCPUs (Intel Xeon).", "r²SCAN single point with electric field gradients on a coarser k-mesh as a check (11 atoms, 200 k-points, spin-polarised): 3.5 min on 16 vCPUs (Intel Xeon).", "r²SCAN single point, 2 runs (11 atoms, 200 k-points, spin-polarised): 4.2 to 16 min each on 16 vCPUs.", "Together these used 8.0 vCPU-hours."]}}